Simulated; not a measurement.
{"formula": "Ti2Fe2Ir2GaAl", "space_group": "P-4m2", "property": "Mössbauer parameters", "of": {"nucleus": "193Ir"}, "method": {"name": "r²SCAN", "program": "dft", "known_error": "These runs use's own PAW data, which differ from the ground state's."}, "notes": ["Spin–orbit coupling is left out, which can move the gradients at and beside Ir. In our tests it moved some heavy elements' by next to nothing, and Bi's in Bi₂Se₃ by over half.", "Where the asymmetry is near 1, the signs and Vzz's axis say little.", "The remaining notes are on the crystal's structure and ground state.", "r²SCAN puts the magnetic metals Cr, Fe and Co too low in energy beside many of their compounds, so one that has been made can seem unstable, most of all where that element is among its competing phases.", "In an intermetallic compound, boride, carbide or silicide of a transition metal, the gap in r²SCAN can be too wide as well as too narrow."], "values": {"sites": {"Ir": {"isomer_shift_mm_per_s": 0.79, "quadrupole_splitting_mm_per_s": -0.23, "Vzz_1e21_V_per_m2": -1.31, "asymmetry": 0.87, "Vzz_axis": "at right angles to c"}}}, "structure": {"cell": {"a": 4.207, "c": 5.952}, "sites": [["Ti", "1a", 0, 0, 0], ["Ti", "1c", 0.5, 0.5, 0.5], ["Fe", "2g", 0, 0.5, 0.2507], ["Ir", "2g", 0, 0.5, 0.7473], ["Ga", "1b", 0.5, 0.5, 0], ["Al", "1d", 0, 0, 0.5]], "relaxed_in": "r²SCAN", "starting_structure": "a calculated one from the Open Quantum Materials Database"}, "ground_state": {"method": "r²SCAN", "program": "dft", "energy_above_hull_meV_per_atom": 23, "magnetic_order": "none"}, "notes_on_the_results": {"notes": ["The parameters are for atoms at rest. Velocities are for the γ ray of 73 keV. The splitting has the sign of eQVzz, for the ground level's tabulated quadrupole moment Q of +751 mb (Stone, IAEA, INDC(NDS)-0833, 2021).", "By Löwdin's projections in the DFT code, Ir's d orbitals hold 8.04 electrons, and dxy + dx²−y² − (dxz + dyz)/2 − dz² is −0.01, with z along the axis of Vzz. These counts move charge from anions to cations, so they compare only between sites with like neighbours, and to about 0.03 electron. A positive imbalance makes Vzz more positive, but uneven p orbitals, which aren't counted, often outweigh it.", "The isomer shift is against Ir metal, from the density at the nucleus by a straight line that is fitted to the measured shifts of 7 sites. So few sites make the known error itself unsure, and five of them are complex ions, which we calculated in salts of our own choice."]}, "run_times": {"this_property": ["r²SCAN single point with electric field gradients (8 atoms, 768 k-points): 48 s on 4 vCPUs (Intel Xeon).", "r²SCAN single point (8 atoms, 768 k-points): 34 s on 4 vCPUs (AMD EPYC).", "Together these used 5.5 vCPU-minutes."]}}